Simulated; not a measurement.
{"formula": "HfZr2Ni2Pd2As4", "space_group": "Pm", "property": "plasma frequency and Fermi velocity", "method": {"name": "r²SCAN", "program": "The DFT code and BoltzTraP2 26.3.1", "known_error": "In our tests on 28 metals, its plasma frequencies missed the measured ones by 13% in the median and were mostly too high, most of all in the magnets Fe and FeSn, at 1.7 and 2.6 times the measured."}, "notes": ["BoltzTraP2 interpolated the bands from 774 irreducible k-points. The sums over the Fermi surface are at 300 K, without spin–orbit coupling. The plasma frequency is Drude's, unscreened. All electrons are taken to have one mean free path λ, which isn't calculated. Correlations that make electrons heavier are left out."], "caution": "Some of these results are doubtful; see the notes after them.", "structure": {"cell": {"a": 6.591, "b": 3.864, "c": 7.39, "beta": 91.17}, "sites": [["Hf", "1a", 0, 0, 0], ["Zr", "1a", 0.4879, 0, 0.8677], ["Zr", "1b", 0.9325, 0.5, 0.3865], ["Ni", "1a", 0.0836, 0, 0.6391], ["Ni", "1b", 0.8426, 0.5, 0.7511], ["Pd", "1a", 0.6057, 0, 0.2584], ["Pd", "1b", 0.304, 0.5, 0.1298], ["As", "1a", 0.2156, 0, 0.336], ["As", "1a", 0.7143, 0, 0.583], ["As", "1b", 0.2087, 0.5, 0.7846], ["As", "1b", 0.7158, 0.5, 0.0533]], "relaxed_in": "r²SCAN", "starting_structure": "a calculated one from the Open Quantum Materials Database"}, "values": {"plasma_frequency_eV": 0.99, "rms_fermi_velocity_1e5_m_per_s": 2.38, "resistivity_times_mean_free_path_1e-16_ohm_m2": 127, "lowest_plasma_frequency_eV": 0.75, "highest_plasma_frequency_eV": 1.13, "resistivity_times_mean_free_path_along_best_axis_1e-16_ohm_m2": 90.9, "resistivity_times_mean_free_path_along_worst_axis_1e-16_ohm_m2": 207}, "ground_state": {"method": "r²SCAN", "program": "dft", "energy_above_hull_meV_per_atom": 13, "magnetic_order": "none"}, "notes_on_the_results": {"notes": ["The plasma frequency is 1.13 eV along b, 1.06 at 4° from [10−1] and 0.75 at 2° from [101], with a root mean square of 0.99. On their own k-mesh, these sums have 0.11 states per eV and atom at the Fermi level.", "The resistivity times λ is 90.9 × 10⁻¹⁶ Ω m² along b, 128 at 4° from [10−1] and 207 at 2° from [101], with a harmonic mean of 127.", "In this method it has few carriers, whose number rests on a slight overlap of the bands, so these figures are only rough."]}, "run_times": {"this_property": ["r²SCAN single point with band energies, 5 runs (11 atoms, 240 k-points): from 24 s (bands at 117 k-points) to 61 s (bands at 774 k-points) on 16 vCPUs (AMD EPYC), summing to 3.3 min.", "BoltzTraP2, band interpolation and Boltzmann transport, 3 runs (11 atoms, 4 bands): from 2 s (117 irreducible k-points) to 4 s (774 irreducible k-points) on 4 vCPUs (AMD EPYC), summing to 8 s.", "Together these used 54 vCPU-minutes."]}}